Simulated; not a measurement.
{"material": "amorphous Sc₀.₈Y₀.₂O₁.₅ on GaN", "family": "amorphous insulators on GaN and silicon carbide", "design": {"channel": "GaN", "host": "Sc", "guest": "Y", "share": 0.2, "nitrogen": 0}, "what": "one periodic stack of amorphous Sc₀.₈Y₀.₂O₁.₅ and GaN(0001), with two interfaces", "formula": "Ga120Sc35Y9H18N120O75", "method": "Quenched from the melt with the learned potential PET-MAD, and partly relaxed in r²SCAN with the channel's inner planes held. The barriers use this stack's line-up, HSE06 edges for the channel, and dielectric-dependent PBE0 edges for the vibrating glass. The channel is two mirrored halves, whose backs are capped with hydrogen and face each other across a gap.", "check_against_measurements": {"summary": "Barriers for holes were compared with 18 photoemission values from three groups, mostly of simple oxides on GaN. A change of insulator within one group's values was 0.63 eV off, against 1.03 eV for predicting no change, but among the metal oxides alone it was hardly better than predicting no change. Barriers for electrons failed the same check (1.6 eV off, no better than no change), and oxynitrides, the interface's own dipole and the other properties are unchecked.", "properties": {"barrier for holes": {"bar": "missed, with an error in a change of 0.63 eV, where 0.5 was allowed and predicting no change gives 1.03", "least_change_taken_as_resolved": "0.65 eV"}}, "failed": {"barrier for electrons": "an error in a change of 1.63 eV, against a bar of 0.50 and 1.60 for predicting no change"}}, "known_limit": "Against 12 measured cases on GaN and SiC, ten of this method's conduction edges were within about 0.8 eV, as often high as low. MgO's was about 3 eV too low, and that of an oxide of Al and Ti 1.5 eV too high. So a change in the barrier for electrons between insulators was no better than predicting none.", "caveats": ["By our own rule, a cell is partly crystallised if its cations' strongest Bragg peak is over half a perfect crystal's. Glassy ones have 0.15 to 0.4 of it, and some lie between.", "The hybrid's gaps of these glasses can miss those of real films by about 2 eV either way. Silica's is 9.9 eV against a measured 8.9 (Afanas'ev and Stesmans, 2000), and MgO's barriers on GaN are 2.3 eV for holes and 0.1 for electrons, against a measured 1.2 and 2.8 (Supardan and colleagues, 2019)."], "quench_ps": 13.8, "partly_crystallised": false, "strongest_bragg_peak_of_the_cations": 0.443, "barriers_ev": {"electrons": 1.518, "holes": 1.282}, "r2scan_gap_at_one_k_point_ev": 2.42, "largest_force_left_ev_angstrom": 0.047, "structure_from_learned_potential": {"lattice_angstrom": [[9.567, 5.524, 0.0], [-9.567, 5.524, 0.0], [0.0, 0.0, 47.33]], "sites_fractional": [["Ga", 0.9939, 0.4943, 0.5915], ["Ga", 0.162, 0.8279, 0.5932], ["Ga", 0.9934, 0.9941, 0.5933], ["Ga", 0.1632, 0.3285, 0.5924], ["Ga", 0.3275, 0.6598, 0.5915], ["Ga", 0.3303, 0.1634, 0.5926], ["Ga", 0.4949, 0.4971, 0.5937], ["Ga", 0.663, 0.8286, 0.5926], ["Ga", 0.4969, 0.9947, 0.5932], ["Ga", 0.6565, 0.3262, 0.5919], ["Ga", 0.8266, 0.6574, 0.5933], ["Ga", 0.8283, 0.1612, 0.593], ["N", 0.1611, 0.6624, 0.579], ["N", 0.3297, 0.9956, 0.5799], ["N", 0.1617, 0.1594, 0.5795], ["N", 0.3281, 0.4948, 0.5789], ["N", 0.4955, 0.828, 0.579], ["N", 0.4926, 0.3295, 0.5785], ["N", 0.6633, 0.6624, 0.5796], ["N", 0.8296, 0.9954, 0.5792], ["N", 0.6616, 0.1611, 0.5795], ["N", 0.8269, 0.4925, 0.5788], ["N", 0.995, 0.8279, 0.5801], ["N", 0.9955, 0.3284, 0.579], ["Ga", 0.1661, 0.6664, 0.5378], ["Ga", 0.3331, 0.9995, 0.5383], ["Ga", 0.166, 0.1656, 0.5382], ["Ga", 0.333, 0.4991, 0.5379], ["Ga", 0.4998, 0.833, 0.5379], ["Ga", 0.4989, 0.3331, 0.5378], ["Ga", 0.6663, 0.666, 0.5383], ["Ga", 0.8332, 0.9995, 0.5381], ["Ga", 0.6662, 0.1659, 0.5382], ["Ga", 0.8325, 0.4993, 0.5378], ["Ga", 0.9994, 0.8327, 0.5385], ["Ga", 0.9996, 0.3326, 0.5379], ["N", 0.0, 0.5, 0.5244], ["N", 0.1667, 0.8333, 0.5244], ["N", 0.0, 0.0, 0.5244], ["N", 0.1667, 0.3333, 0.5244], ["N", 0.3333, 0.6667, 0.5244], ["N", 0.3333, 0.1667, 0.5244], ["N", 0.5, 0.5, 0.5244], ["N", 0.6667, 0.8333, 0.5244], ["N", 0.5, 0.0, 0.5244], ["N", 0.6667, 0.3333, 0.5244], ["N", 0.8333, 0.6667, 0.5244], ["N", 0.8333, 0.1667, 0.5244], ["Ga", 0.0, 0.5, 0.4831], ["Ga", 0.1667, 0.8333, 0.4831], ["Ga", 0.0, 0.0, 0.4831], ["Ga", 0.1667, 0.3333, 0.4831], ["Ga", 0.3333, 0.6667, 0.4831], ["Ga", 0.3333, 0.1667, 0.4831], ["Ga", 0.5, 0.5, 0.4831], ["Ga", 0.6667, 0.8333, 0.4831], ["Ga", 0.5, 0.0, 0.4831], ["Ga", 0.6667, 0.3333, 0.4831], ["Ga", 0.8333, 0.6667, 0.4831], ["Ga", 0.8333, 0.1667, 0.4831], ["N", 0.1667, 0.6667, 0.4695], ["N", 0.3333, 1.0, 0.4695], ["N", 0.1667, 0.1667, 0.4695], ["N", 0.3333, 0.5, 0.4695], ["N", 0.5, 0.8333, 0.4695], ["N", 0.5, 0.3333, 0.4695], ["N", 0.6667, 0.6667, 0.4695], ["N", 0.8333, 1.0, 0.4695], ["N", 0.6667, 0.1667, 0.4695], ["N", 0.8333, 0.5, 0.4695], ["N", 0.0, 0.8333, 0.4695], ["N", 1.0, 0.3333, 0.4695], ["Ga", 0.1667, 0.6667, 0.4282], ["Ga", 0.3333, 1.0, 0.4282], ["Ga", 0.1667, 0.1667, 0.4282], ["Ga", 0.3333, 0.5, 0.4282], ["Ga", 0.5, 0.8333, 0.4282], ["Ga", 0.5, 0.3333, 0.4282], ["Ga", 0.6667, 0.6667, 0.4282], ["Ga", 0.8333, 1.0, 0.4282], ["Ga", 0.6667, 0.1667, 0.4282], ["Ga", 0.8333, 0.5, 0.4282], ["Ga", 0.0, 0.8333, 0.4282], ["Ga", 1.0, 0.3333, 0.4282], ["N", 0.0, 0.5, 0.4147], ["N", 0.1667, 0.8333, 0.4147], ["N", 0.0, 0.0, 0.4147], ["N", 0.1667, 0.3333, 0.4147], ["N", 0.3333, 0.6667, 0.4147], ["N", 0.3333, 0.1667, 0.4147], ["N", 0.5, 0.5, 0.4147], ["N", 0.6667, 0.8333, 0.4147], ["N", 0.5, 0.0, 0.4147], ["N", 0.6667, 0.3333, 0.4147], ["N", 0.8333, 0.6667, 0.4147], ["N", 0.8333, 0.1667, 0.4147], ["Ga", 0.0, 0.5, 0.3733], ["Ga", 0.1667, 0.8333, 0.3733], ["Ga", 0.0, 0.0, 0.3733], ["Ga", 0.1667, 0.3333, 0.3733], ["Ga", 0.3333, 0.6667, 0.3733], ["Ga", 0.3333, 0.1667, 0.3733], ["Ga", 0.5, 0.5, 0.3733], ["Ga", 0.6667, 0.8333, 0.3733], ["Ga", 0.5, 0.0, 0.3733], ["Ga", 0.6667, 0.3333, 0.3733], ["Ga", 0.8333, 0.6667, 0.3733], ["Ga", 0.8333, 0.1667, 0.3733], ["N", 0.1667, 0.6667, 0.3598], ["N", 0.3333, 1.0, 0.3598], ["N", 0.1667, 0.1667, 0.3598], ["N", 0.3333, 0.5, 0.3598], ["N", 0.5, 0.8333, 0.3598], ["N", 0.5, 0.3333, 0.3598], ["N", 0.6667, 0.6667, 0.3598], ["N", 0.8333, 1.0, 0.3598], ["N", 0.6667, 0.1667, 0.3598], ["N", 0.8333, 0.5, 0.3598], ["N", 0.0, 0.8333, 0.3598], ["N", 1.0, 0.3333, 0.3598], ["H", 0.3333, 1.0, 0.3382], ["H", 0.1667, 0.1667, 0.3382], ["H", 0.3333, 0.5, 0.3382], ["H", 0.5, 0.8333, 0.3382], ["H", 0.6667, 0.6667, 0.3382], ["H", 0.6667, 0.1667, 0.3382], ["H", 0.8333, 0.5, 0.3382], ["H", 0.0, 0.8333, 0.3382], ["H", 1.0, 0.3333, 0.3382], ["Ga", 0.0064, 0.5036, 0.0013], ["Ga", 0.1757, 0.8408, 0.0007], ["Ga", 0.0069, 0.0038, 0.9991], ["Ga", 0.1759, 0.3391, 0.9992], ["Ga", 0.3436, 0.6702, 0.0008], ["Ga", 0.3421, 0.1695, 0.9976], ["Ga", 0.5069, 0.5051, 0.9996], ["Ga", 0.6744, 0.8386, 0.0], ["Ga", 0.5053, 0.0048, 0.9993], ["Ga", 0.6746, 0.3385, 0.9995], ["Ga", 0.8412, 0.6707, 0.0009], ["Ga", 0.8424, 0.1726, 0.0001], ["N", 0.1746, 0.6719, 0.0135], ["N", 0.3414, 0.0064, 0.0134], ["N", 0.1754, 0.1711, 0.0123], ["N", 0.3404, 0.5026, 0.0139], ["N", 0.5075, 0.8393, 0.0134], ["N", 0.5051, 0.3368, 0.0126], ["N", 0.6731, 0.6711, 0.0134], ["N", 0.8412, 0.0046, 0.0134], ["N", 0.673, 0.1708, 0.0131], ["N", 0.8398, 0.5041, 0.0141], ["N", 0.007, 0.8375, 0.0139], ["N", 0.0085, 0.3374, 0.0137], ["Ga", 0.1678, 0.6675, 0.0548], ["Ga", 0.3348, 0.0016, 0.0547], ["Ga", 0.1683, 0.1673, 0.054], ["Ga", 0.334, 0.4998, 0.0549], ["Ga", 0.5012, 0.8345, 0.0547], ["Ga", 0.5002, 0.3334, 0.0542], ["Ga", 0.6672, 0.6671, 0.0548], ["Ga", 0.8347, 0.0006, 0.0546], ["Ga", 0.6674, 0.1672, 0.0545], ["Ga", 0.8338, 0.5003, 0.0551], ["Ga", 0.0009, 0.8341, 0.0549], ["Ga", 0.0013, 0.3336, 0.0549], ["N", 0.0, 0.5, 0.0684], ["N", 0.1667, 0.8333, 0.0684], ["N", 0.0, 0.0, 0.0684], ["N", 0.1667, 0.3333, 0.0684], ["N", 0.3333, 0.6667, 0.0684], ["N", 0.3333, 0.1667, 0.0684], ["N", 0.5, 0.5, 0.0684], ["N", 0.6667, 0.8333, 0.0684], ["N", 0.5, 0.0, 0.0684], ["N", 0.6667, 0.3333, 0.0684], ["N", 0.8333, 0.6667, 0.0684], ["N", 0.8333, 0.1667, 0.0684], ["Ga", 0.0, 0.5, 0.1097], ["Ga", 0.1667, 0.8333, 0.1097], ["Ga", 0.0, 0.0, 0.1097], ["Ga", 0.1667, 0.3333, 0.1097], ["Ga", 0.3333, 0.6667, 0.1097], ["Ga", 0.3333, 0.1667, 0.1097], ["Ga", 0.5, 0.5, 0.1097], ["Ga", 0.6667, 0.8333, 0.1097], ["Ga", 0.5, 0.0, 0.1097], ["Ga", 0.6667, 0.3333, 0.1097], ["Ga", 0.8333, 0.6667, 0.1097], ["Ga", 0.8333, 0.1667, 0.1097], ["N", 0.1667, 0.6667, 0.1233], ["N", 0.3333, 1.0, 0.1233], ["N", 0.1667, 0.1667, 0.1233], ["N", 0.3333, 0.5, 0.1233], ["N", 0.5, 0.8333, 0.1233], ["N", 0.5, 0.3333, 0.1233], ["N", 0.6667, 0.6667, 0.1233], ["N", 0.8333, 1.0, 0.1233], ["N", 0.6667, 0.1667, 0.1233], ["N", 0.8333, 0.5, 0.1233], ["N", 0.0, 0.8333, 0.1233], ["N", 1.0, 0.3333, 0.1233], ["Ga", 0.1667, 0.6667, 0.1646], ["Ga", 0.3333, 1.0, 0.1646], ["Ga", 0.1667, 0.1667, 0.1646], ["Ga", 0.3333, 0.5, 0.1646], ["Ga", 0.5, 0.8333, 0.1646], ["Ga", 0.5, 0.3333, 0.1646], ["Ga", 0.6667, 0.6667, 0.1646], ["Ga", 0.8333, 1.0, 0.1646], ["Ga", 0.6667, 0.1667, 0.1646], ["Ga", 0.8333, 0.5, 0.1646], ["Ga", 0.0, 0.8333, 0.1646], ["Ga", 1.0, 0.3333, 0.1646], ["N", 0.0, 0.5, 0.1781], ["N", 0.1667, 0.8333, 0.1781], ["N", 0.0, 0.0, 0.1781], ["N", 0.1667, 0.3333, 0.1781], ["N", 0.3333, 0.6667, 0.1781], ["N", 0.3333, 0.1667, 0.1781], ["N", 0.5, 0.5, 0.1781], ["N", 0.6667, 0.8333, 0.1781], ["N", 0.5, 0.0, 0.1781], ["N", 0.6667, 0.3333, 0.1781], ["N", 0.8333, 0.6667, 0.1781], ["N", 0.8333, 0.1667, 0.1781], ["Ga", 0.0, 0.5, 0.2195], ["Ga", 0.1667, 0.8333, 0.2195], ["Ga", 0.0, 0.0, 0.2195], ["Ga", 0.1667, 0.3333, 0.2195], ["Ga", 0.3333, 0.6667, 0.2195], ["Ga", 0.3333, 0.1667, 0.2195], ["Ga", 0.5, 0.5, 0.2195], ["Ga", 0.6667, 0.8333, 0.2195], ["Ga", 0.5, 0.0, 0.2195], ["Ga", 0.6667, 0.3333, 0.2195], ["Ga", 0.8333, 0.6667, 0.2195], ["Ga", 0.8333, 0.1667, 0.2195], ["N", 0.1667, 0.6667, 0.233], ["N", 0.3333, 1.0, 0.233], ["N", 0.1667, 0.1667, 0.233], ["N", 0.3333, 0.5, 0.233], ["N", 0.5, 0.8333, 0.233], ["N", 0.5, 0.3333, 0.233], ["N", 0.6667, 0.6667, 0.233], ["N", 0.8333, 1.0, 0.233], ["N", 0.6667, 0.1667, 0.233], ["N", 0.8333, 0.5, 0.233], ["N", 0.0, 0.8333, 0.233], ["N", 1.0, 0.3333, 0.233], ["H", 0.3333, 1.0, 0.2546], ["H", 0.1667, 0.1667, 0.2546], ["H", 0.3333, 0.5, 0.2546], ["H", 0.5, 0.8333, 0.2546], ["H", 0.6667, 0.6667, 0.2546], ["H", 0.6667, 0.1667, 0.2546], ["H", 0.8333, 0.5, 0.2546], ["H", 0.0, 0.8333, 0.2546], ["H", 1.0, 0.3333, 0.2546], ["O", 0.984, 0.9845, 0.6336], ["O", 0.1695, 0.9851, 0.68], ["O", 0.029, 0.6717, 0.919], ["O", 0.6493, 0.8564, 0.8592], ["O", 0.3018, 0.285, 0.6839], ["O", 0.8372, 0.3352, 0.6791], ["O", 0.0906, 0.6196, 0.7391], ["O", 0.8503, 0.1759, 0.9609], ["O", 0.1619, 0.8211, 0.633], ["Sc", 0.6842, 0.7113, 0.8768], ["Sc", 0.6833, 0.0144, 0.9432], ["O", 0.4467, 0.1058, 0.693], ["Y", 0.15, 0.6484, 0.8811], ["O", 0.1669, 0.9831, 0.9098], ["O", 0.2799, 0.359, 0.8573], ["Sc", 0.0246, 0.8391, 0.9386], ["O", 0.812, 0.4089, 0.7368], ["Sc", 0.0185, 0.8847, 0.8759], ["Sc", 0.9882, 0.3189, 0.6525], ["O", 0.8324, 0.157, 0.6318], ["O", 0.8326, 0.6373, 0.6318], ["O", 0.3124, 0.4972, 0.7333], ["Sc", 0.7065, 0.8098, 0.72], ["Sc", 0.2999, 0.1498, 0.715], ["Sc", 0.7072, 0.2287, 0.8874], ["O", 0.5175, 0.5204, 0.9598], ["O", 0.0118, 0.6513, 0.6831], ["O", 0.3653, 0.8272, 0.7365], ["O", 0.607, 0.6457, 0.7437], ["Sc", 0.5292, 0.3522, 0.9365], ["O", 0.65, 0.1229, 0.7282], ["Sc", 0.1685, 0.3429, 0.7065], ["O", 0.131, 0.4793, 0.6813], ["Y", 0.9696, 0.8045, 0.6595], ["Sc", 0.9523, 0.4729, 0.7691], ["O", 0.167, 0.208, 0.7377], ["O", 0.4743, 0.3027, 0.7346], ["O", 0.686, 0.3643, 0.9613], ["Sc", 0.4531, 0.4576, 0.7528], ["O", 0.03, 0.0001, 0.9608], ["O", 0.0874, 0.2928, 0.8198], ["O", 0.0144, 0.3367, 0.7326], ["Sc", 0.7923, 0.456, 0.6531], ["O", 0.0103, 0.1789, 0.6791], ["O", 0.3273, 0.8259, 0.9102], ["Sc", 0.4995, 0.9614, 0.709], ["O", 0.6059, 0.5291, 0.8564], ["O", 0.6882, 0.5235, 0.9163], ["O", 0.3447, 0.7017, 0.8575], ["Sc", 0.4915, 0.8242, 0.8861], ["O", 0.4838, 0.4897, 0.6317], ["Sc", 0.0676, 0.2676, 0.8703], ["O", 0.3777, 0.1965, 0.8427], ["O", 0.3247, 0.8218, 0.6781], ["Sc", 0.0373, 0.0209, 0.7536], ["O", 0.851, 0.6817, 0.9613], ["Sc", 0.3562, 0.522, 0.9337], ["Y", 0.1741, 0.8111, 0.7143], ["Sc", 0.4514, 0.3404, 0.8717], ["O", 0.3266, 0.1581, 0.633], ["O", 0.0698, 0.0889, 0.7917], ["O", 0.332, 0.3966, 0.7901], ["O", 0.0547, 0.0723, 0.8559], ["Sc", 0.2703, 0.632, 0.7515], ["O", 0.3703, 0.3595, 0.9131], ["Sc", 0.8297, 0.1705, 0.7446], ["O", 0.0819, 0.4584, 0.8561], ["O", 0.8463, 0.7979, 0.8473], ["O", 0.5385, 0.6898, 0.9088], ["O", 0.037, 0.217, 0.9099], ["Sc", 0.1601, 0.6447, 0.6543], ["O", 0.1935, 0.8502, 0.9613], ["Sc", 0.4825, 0.8105, 0.6506], ["O", 0.0272, 0.7227, 0.8597], ["Y", 0.2749, 0.5166, 0.8302], ["O", 0.6552, 0.8393, 0.6314], ["O", 0.609, 0.883, 0.6894], ["O", 0.1847, 0.3468, 0.9597], ["Y", 0.9039, 0.3389, 0.8277], ["O", 0.6455, 0.4271, 0.6821], ["Sc", 0.8472, 0.5078, 0.9358], ["O", 0.1431, 0.303, 0.6308], ["Sc", 0.3884, 0.0174, 0.9278], ["O", 0.852, 0.1677, 0.8577], ["Sc", 0.6343, 0.2984, 0.7138], ["O", 0.515, 0.0106, 0.9598], ["O", 0.9919, 0.4891, 0.6313], ["Sc", 0.2189, 0.1955, 0.8266], ["O", 0.1727, 0.9696, 0.7388], ["Y", 0.8099, 0.9909, 0.6612], ["O", 0.6324, 0.3256, 0.6303], ["O", 0.8585, 0.8105, 0.9066], ["Sc", 0.4823, 0.3517, 0.6548], ["Sc", 0.1282, 0.3117, 0.7781], ["O", 0.0119, 0.5057, 0.962], ["O", 0.3191, 0.6599, 0.6308], ["Sc", 0.3316, 0.9939, 0.6553], ["Sc", 0.1539, 0.1562, 0.6544], ["O", 0.6166, 0.0234, 0.9044], ["O", 0.1632, 0.5221, 0.7857], ["O", 0.8386, 0.8391, 0.6893], ["O", 0.8562, 0.3519, 0.9134], ["Y", 0.1805, 0.1698, 0.9329], ["O", 0.5164, 0.2118, 0.9044], ["O", 0.363, 0.1715, 0.9576], ["O", 0.8887, 0.5128, 0.8038], ["O", 0.8365, 0.9863, 0.7434], ["O", 0.7568, 0.3642, 0.8555], ["Sc", 0.6922, 0.6891, 0.9387], ["Sc", 0.0083, 0.3413, 0.937], ["Y", 0.8464, 0.9892, 0.8363], ["O", 0.1856, 0.5233, 0.9167], ["O", 0.4803, 0.9736, 0.6324], ["O", 0.3458, 0.6593, 0.9622], ["Sc", 0.9693, 0.4693, 0.7073], ["Sc", 0.1941, 0.6806, 0.9437], ["O", 0.8868, 0.2631, 0.7821], ["Y", 0.8201, 0.578, 0.8407], ["O", 0.6857, 0.8487, 0.9607]]}, "structure_after_r2scan": {"lattice_angstrom": [[9.567, 5.524, 0.0], [-9.567, 5.524, 0.0], [0.0, 0.0, 47.33]], "sites_fractional": [["Ga", 0.9956, 0.4977, 0.5915], ["Ga", 0.1638, 0.8315, 0.5932], ["Ga", 0.9949, 0.9975, 0.5933], ["Ga", 0.1643, 0.3317, 0.5925], ["Ga", 0.3293, 0.6628, 0.5917], ["Ga", 0.3319, 0.167, 0.5926], ["Ga", 0.4966, 0.5004, 0.5937], ["Ga", 0.6643, 0.8316, 0.5928], ["Ga", 0.4984, 0.9976, 0.5932], ["Ga", 0.6581, 0.3292, 0.5921], ["Ga", 0.8284, 0.6608, 0.5934], ["Ga", 0.8298, 0.1646, 0.5931], ["N", 0.163, 0.6656, 0.5791], ["N", 0.3312, 0.9989, 0.58], ["N", 0.1631, 0.1627, 0.5797], ["N", 0.3296, 0.4978, 0.5789], ["N", 0.497, 0.831, 0.5791], ["N", 0.4943, 0.3327, 0.5786], ["N", 0.6651, 0.6658, 0.5797], ["N", 0.8309, 0.9986, 0.5793], ["N", 0.663, 0.1641, 0.5796], ["N", 0.8281, 0.4954, 0.5789], ["N", 0.9965, 0.831, 0.5802], ["N", 0.9969, 0.3315, 0.579], ["Ga", 0.1663, 0.6668, 0.5379], ["Ga", 0.3333, 1.0, 0.5384], ["Ga", 0.1662, 0.166, 0.5382], ["Ga", 0.3331, 0.4996, 0.538], ["Ga", 0.4999, 0.8333, 0.538], ["Ga", 0.4991, 0.3336, 0.5379], ["Ga", 0.6665, 0.6665, 0.5384], ["Ga", 0.8332, 0.9999, 0.5381], ["Ga", 0.6663, 0.1663, 0.5382], ["Ga", 0.8325, 0.4995, 0.5379], ["Ga", 0.9994, 0.833, 0.5385], ["Ga", 0.9996, 0.3329, 0.538], ["N", 0.0, 0.5, 0.5244], ["N", 0.1667, 0.8333, 0.5244], ["N", 0.0, 0.0, 0.5244], ["N", 0.1667, 0.3333, 0.5244], ["N", 0.3333, 0.6667, 0.5244], ["N", 0.3333, 0.1667, 0.5244], ["N", 0.5, 0.5, 0.5244], ["N", 0.6667, 0.8333, 0.5244], ["N", 0.5, 0.0, 0.5244], ["N", 0.6667, 0.3333, 0.5244], ["N", 0.8333, 0.6667, 0.5244], ["N", 0.8333, 0.1667, 0.5244], ["Ga", 0.0, 0.5, 0.4831], ["Ga", 0.1667, 0.8333, 0.4831], ["Ga", 0.0, 0.0, 0.4831], ["Ga", 0.1667, 0.3333, 0.4831], ["Ga", 0.3333, 0.6667, 0.4831], ["Ga", 0.3333, 0.1667, 0.4831], ["Ga", 0.5, 0.5, 0.4831], ["Ga", 0.6667, 0.8333, 0.4831], ["Ga", 0.5, 0.0, 0.4831], ["Ga", 0.6667, 0.3333, 0.4831], ["Ga", 0.8333, 0.6667, 0.4831], ["Ga", 0.8333, 0.1667, 0.4831], ["N", 0.1667, 0.6667, 0.4695], ["N", 0.3333, 1.0, 0.4695], ["N", 0.1667, 0.1667, 0.4695], ["N", 0.3333, 0.5, 0.4695], ["N", 0.5, 0.8333, 0.4695], ["N", 0.5, 0.3333, 0.4695], ["N", 0.6667, 0.6667, 0.4695], ["N", 0.8333, 1.0, 0.4695], ["N", 0.6667, 0.1667, 0.4695], ["N", 0.8333, 0.5, 0.4695], ["N", 0.0, 0.8333, 0.4695], ["N", 1.0, 0.3333, 0.4695], ["Ga", 0.1667, 0.6667, 0.4282], ["Ga", 0.3333, 1.0, 0.4282], ["Ga", 0.1667, 0.1667, 0.4282], ["Ga", 0.3333, 0.5, 0.4282], ["Ga", 0.5, 0.8333, 0.4282], ["Ga", 0.5, 0.3333, 0.4282], ["Ga", 0.6667, 0.6667, 0.4282], ["Ga", 0.8333, 1.0, 0.4282], ["Ga", 0.6667, 0.1667, 0.4282], ["Ga", 0.8333, 0.5, 0.4282], ["Ga", 0.0, 0.8333, 0.4282], ["Ga", 1.0, 0.3333, 0.4282], ["N", 0.0, 0.5, 0.4147], ["N", 0.1667, 0.8333, 0.4147], ["N", 0.0, 0.0, 0.4147], ["N", 0.1667, 0.3333, 0.4147], ["N", 0.3333, 0.6667, 0.4147], ["N", 0.3333, 0.1667, 0.4147], ["N", 0.5, 0.5, 0.4147], ["N", 0.6667, 0.8333, 0.4147], ["N", 0.5, 0.0, 0.4147], ["N", 0.6667, 0.3333, 0.4147], ["N", 0.8333, 0.6667, 0.4147], ["N", 0.8333, 0.1667, 0.4147], ["Ga", 0.0, 0.5, 0.3733], ["Ga", 0.1667, 0.8333, 0.3733], ["Ga", 0.0, 0.0, 0.3733], ["Ga", 0.1667, 0.3333, 0.3733], ["Ga", 0.3333, 0.6667, 0.3733], ["Ga", 0.3333, 0.1667, 0.3733], ["Ga", 0.5, 0.5, 0.3733], ["Ga", 0.6667, 0.8333, 0.3733], ["Ga", 0.5, 0.0, 0.3733], ["Ga", 0.6667, 0.3333, 0.3733], ["Ga", 0.8333, 0.6667, 0.3733], ["Ga", 0.8333, 0.1667, 0.3733], ["N", 0.1667, 0.6667, 0.3598], ["N", 0.3333, 1.0, 0.3598], ["N", 0.1667, 0.1667, 0.3598], ["N", 0.3333, 0.5, 0.3598], ["N", 0.5, 0.8333, 0.3598], ["N", 0.5, 0.3333, 0.3598], ["N", 0.6667, 0.6667, 0.3598], ["N", 0.8333, 1.0, 0.3598], ["N", 0.6667, 0.1667, 0.3598], ["N", 0.8333, 0.5, 0.3598], ["N", 0.0, 0.8333, 0.3598], ["N", 1.0, 0.3333, 0.3598], ["H", 0.3333, 1.0, 0.3382], ["H", 0.1667, 0.1667, 0.3382], ["H", 0.3333, 0.5, 0.3382], ["H", 0.5, 0.8333, 0.3382], ["H", 0.6667, 0.6667, 0.3382], ["H", 0.6667, 0.1667, 0.3382], ["H", 0.8333, 0.5, 0.3382], ["H", 0.0, 0.8333, 0.3382], ["H", 1.0, 0.3333, 0.3382], ["Ga", 0.002, 0.5013, 0.0012], ["Ga", 0.1724, 0.839, 0.0007], ["Ga", 0.0035, 0.0018, 0.9995], ["Ga", 0.1715, 0.3369, 0.9993], ["Ga", 0.3396, 0.6681, 0.0008], ["Ga", 0.3381, 0.1677, 0.9979], ["Ga", 0.5027, 0.5025, 0.9999], ["Ga", 0.6709, 0.8375, 0.0004], ["Ga", 0.5017, 0.003, 0.9994], ["Ga", 0.6706, 0.3366, 0.9995], ["Ga", 0.8373, 0.6687, 0.0011], ["Ga", 0.8383, 0.1702, 0.0003], ["N", 0.171, 0.6699, 0.0134], ["N", 0.338, 0.0046, 0.0135], ["N", 0.1722, 0.1696, 0.0124], ["N", 0.3369, 0.5007, 0.0139], ["N", 0.504, 0.8375, 0.0135], ["N", 0.5018, 0.3348, 0.0128], ["N", 0.6696, 0.6694, 0.0134], ["N", 0.8382, 0.0031, 0.0136], ["N", 0.6697, 0.1692, 0.0131], ["N", 0.8362, 0.5022, 0.0142], ["N", 0.004, 0.8355, 0.0139], ["N", 0.0049, 0.3356, 0.0136], ["Ga", 0.1673, 0.6673, 0.0547], ["Ga", 0.3343, 0.0013, 0.0547], ["Ga", 0.1679, 0.1673, 0.054], ["Ga", 0.3336, 0.4996, 0.0549], ["Ga", 0.5006, 0.8343, 0.0547], ["Ga", 0.4998, 0.3331, 0.0542], ["Ga", 0.6667, 0.6669, 0.0548], ["Ga", 0.8343, 0.0005, 0.0547], ["Ga", 0.6669, 0.167, 0.0544], ["Ga", 0.8334, 0.5, 0.0551], ["Ga", 0.0006, 0.8338, 0.0549], ["Ga", 0.0009, 0.3334, 0.0548], ["N", 0.0, 0.5, 0.0684], ["N", 0.1667, 0.8333, 0.0684], ["N", 0.0, 0.0, 0.0684], ["N", 0.1667, 0.3333, 0.0684], ["N", 0.3333, 0.6667, 0.0684], ["N", 0.3333, 0.1667, 0.0684], ["N", 0.5, 0.5, 0.0684], ["N", 0.6667, 0.8333, 0.0684], ["N", 0.5, 0.0, 0.0684], ["N", 0.6667, 0.3333, 0.0684], ["N", 0.8333, 0.6667, 0.0684], ["N", 0.8333, 0.1667, 0.0684], ["Ga", 0.0, 0.5, 0.1097], ["Ga", 0.1667, 0.8333, 0.1097], ["Ga", 0.0, 0.0, 0.1097], ["Ga", 0.1667, 0.3333, 0.1097], ["Ga", 0.3333, 0.6667, 0.1097], ["Ga", 0.3333, 0.1667, 0.1097], ["Ga", 0.5, 0.5, 0.1097], ["Ga", 0.6667, 0.8333, 0.1097], ["Ga", 0.5, 0.0, 0.1097], ["Ga", 0.6667, 0.3333, 0.1097], ["Ga", 0.8333, 0.6667, 0.1097], ["Ga", 0.8333, 0.1667, 0.1097], ["N", 0.1667, 0.6667, 0.1233], ["N", 0.3333, 1.0, 0.1233], ["N", 0.1667, 0.1667, 0.1233], ["N", 0.3333, 0.5, 0.1233], ["N", 0.5, 0.8333, 0.1233], ["N", 0.5, 0.3333, 0.1233], ["N", 0.6667, 0.6667, 0.1233], ["N", 0.8333, 1.0, 0.1233], ["N", 0.6667, 0.1667, 0.1233], ["N", 0.8333, 0.5, 0.1233], ["N", 0.0, 0.8333, 0.1233], ["N", 1.0, 0.3333, 0.1233], ["Ga", 0.1667, 0.6667, 0.1646], ["Ga", 0.3333, 1.0, 0.1646], ["Ga", 0.1667, 0.1667, 0.1646], ["Ga", 0.3333, 0.5, 0.1646], ["Ga", 0.5, 0.8333, 0.1646], ["Ga", 0.5, 0.3333, 0.1646], ["Ga", 0.6667, 0.6667, 0.1646], ["Ga", 0.8333, 1.0, 0.1646], ["Ga", 0.6667, 0.1667, 0.1646], ["Ga", 0.8333, 0.5, 0.1646], ["Ga", 0.0, 0.8333, 0.1646], ["Ga", 1.0, 0.3333, 0.1646], ["N", 0.0, 0.5, 0.1781], ["N", 0.1667, 0.8333, 0.1781], ["N", 0.0, 0.0, 0.1781], ["N", 0.1667, 0.3333, 0.1781], ["N", 0.3333, 0.6667, 0.1781], ["N", 0.3333, 0.1667, 0.1781], ["N", 0.5, 0.5, 0.1781], ["N", 0.6667, 0.8333, 0.1781], ["N", 0.5, 0.0, 0.1781], ["N", 0.6667, 0.3333, 0.1781], ["N", 0.8333, 0.6667, 0.1781], ["N", 0.8333, 0.1667, 0.1781], ["Ga", 0.0, 0.5, 0.2195], ["Ga", 0.1667, 0.8333, 0.2195], ["Ga", 0.0, 0.0, 0.2195], ["Ga", 0.1667, 0.3333, 0.2195], ["Ga", 0.3333, 0.6667, 0.2195], ["Ga", 0.3333, 0.1667, 0.2195], ["Ga", 0.5, 0.5, 0.2195], ["Ga", 0.6667, 0.8333, 0.2195], ["Ga", 0.5, 0.0, 0.2195], ["Ga", 0.6667, 0.3333, 0.2195], ["Ga", 0.8333, 0.6667, 0.2195], ["Ga", 0.8333, 0.1667, 0.2195], ["N", 0.1667, 0.6667, 0.233], ["N", 0.3333, 1.0, 0.233], ["N", 0.1667, 0.1667, 0.233], ["N", 0.3333, 0.5, 0.233], ["N", 0.5, 0.8333, 0.233], ["N", 0.5, 0.3333, 0.233], ["N", 0.6667, 0.6667, 0.233], ["N", 0.8333, 1.0, 0.233], ["N", 0.6667, 0.1667, 0.233], ["N", 0.8333, 0.5, 0.233], ["N", 0.0, 0.8333, 0.233], ["N", 1.0, 0.3333, 0.233], ["H", 0.3333, 1.0, 0.2546], ["H", 0.1667, 0.1667, 0.2546], ["H", 0.3333, 0.5, 0.2546], ["H", 0.5, 0.8333, 0.2546], ["H", 0.6667, 0.6667, 0.2546], ["H", 0.6667, 0.1667, 0.2546], ["H", 0.8333, 0.5, 0.2546], ["H", 0.0, 0.8333, 0.2546], ["H", 1.0, 0.3333, 0.2546], ["O", 0.9871, 0.9921, 0.6336], ["O", 0.1732, 0.9951, 0.6794], ["O", 0.0173, 0.6664, 0.9192], ["O", 0.6302, 0.8379, 0.8611], ["O", 0.3052, 0.2946, 0.6837], ["O", 0.8416, 0.3453, 0.6794], ["O", 0.0947, 0.6311, 0.7395], ["O", 0.841, 0.1715, 0.9612], ["O", 0.1655, 0.8289, 0.633], ["Sc", 0.665, 0.6892, 0.8787], ["Sc", 0.6741, 0.0107, 0.9431], ["O", 0.4479, 0.1133, 0.6933], ["Y", 0.1347, 0.6371, 0.881], ["O", 0.1533, 0.9764, 0.9101], ["O", 0.2629, 0.3445, 0.8578], ["Sc", 0.0126, 0.8336, 0.939], ["O", 0.8158, 0.4219, 0.7365], ["Sc", 0.0006, 0.8715, 0.8766], ["Sc", 0.9904, 0.3268, 0.6526], ["O", 0.8351, 0.1651, 0.6318], ["O", 0.8371, 0.6453, 0.6319], ["O", 0.3168, 0.5112, 0.7325], ["Sc", 0.7106, 0.8205, 0.7196], ["Sc", 0.3055, 0.1617, 0.7147], ["Sc", 0.6954, 0.2194, 0.8871], ["O", 0.5069, 0.5135, 0.9603], ["O", 0.0176, 0.6623, 0.6832], ["O", 0.3701, 0.8364, 0.7367], ["O", 0.6123, 0.6607, 0.7448], ["Sc", 0.5177, 0.3455, 0.9365], ["O", 0.6539, 0.1338, 0.728], ["Sc", 0.1742, 0.3562, 0.706], ["O", 0.1341, 0.4894, 0.681], ["Y", 0.9741, 0.8137, 0.6594], ["Sc", 0.9539, 0.4792, 0.7691], ["O", 0.1706, 0.2201, 0.7375], ["O", 0.4781, 0.3151, 0.7346], ["O", 0.6758, 0.3612, 0.9614], ["Sc", 0.4568, 0.4718, 0.7524], ["O", 0.0204, 0.9951, 0.9613], ["O", 0.0828, 0.29, 0.8192], ["O", 0.0202, 0.3506, 0.7323], ["Sc", 0.7947, 0.4641, 0.6531], ["O", 0.0136, 0.1883, 0.6792], ["O", 0.3138, 0.8189, 0.9108], ["Sc", 0.5034, 0.9712, 0.7091], ["O", 0.5868, 0.5122, 0.8568], ["O", 0.6758, 0.5203, 0.9161], ["O", 0.3308, 0.6903, 0.8586], ["Sc", 0.4758, 0.8127, 0.8876], ["O", 0.4876, 0.4982, 0.6317], ["Sc", 0.0506, 0.2567, 0.87], ["O", 0.3555, 0.1763, 0.8438], ["O", 0.3299, 0.831, 0.6781], ["Sc", 0.0415, 0.0302, 0.7521], ["O", 0.8405, 0.6758, 0.9617], ["Sc", 0.3437, 0.5139, 0.934], ["Y", 0.1809, 0.8215, 0.7141], ["Sc", 0.4322, 0.3232, 0.872], ["O", 0.3296, 0.1657, 0.6329], ["O", 0.0808, 0.0971, 0.79], ["O", 0.337, 0.4204, 0.789], ["O", 0.0317, 0.0571, 0.8558], ["Sc", 0.2725, 0.6408, 0.7523], ["O", 0.3578, 0.3512, 0.9135], ["Sc", 0.8357, 0.1803, 0.743], ["O", 0.0668, 0.4463, 0.8563], ["O", 0.8257, 0.7809, 0.849], ["O", 0.5233, 0.6797, 0.9104], ["O", 0.0243, 0.2105, 0.9099], ["Sc", 0.1634, 0.653, 0.654], ["O", 0.1854, 0.8468, 0.9613], ["Sc", 0.4857, 0.8171, 0.6509], ["O", 0.0112, 0.7115, 0.8599], ["Y", 0.2659, 0.5083, 0.8304], ["O", 0.658, 0.8459, 0.6316], ["O", 0.6143, 0.8929, 0.6895], ["O", 0.1739, 0.3409, 0.9598], ["Y", 0.8922, 0.3294, 0.8265], ["O", 0.6482, 0.4357, 0.682], ["Sc", 0.8355, 0.5028, 0.9355], ["O", 0.1456, 0.3106, 0.6309], ["Sc", 0.3721, 0.0097, 0.9287], ["O", 0.8354, 0.1567, 0.8571], ["Sc", 0.6382, 0.3094, 0.7141], ["O", 0.5058, 0.0065, 0.9599], ["O", 0.9951, 0.4966, 0.6312], ["Sc", 0.1963, 0.1765, 0.8278], ["O", 0.1777, 0.9806, 0.7378], ["Y", 0.8138, 0.999, 0.6609], ["O", 0.6353, 0.3319, 0.6305], ["O", 0.8449, 0.8023, 0.9076], ["Sc", 0.4855, 0.3598, 0.6547], ["Sc", 0.1319, 0.3172, 0.7777], ["O", 0.0008, 0.501, 0.9621], ["O", 0.3227, 0.6672, 0.6309], ["Sc", 0.3352, 0.0021, 0.6551], ["Sc", 0.1571, 0.1643, 0.6544], ["O", 0.6079, 0.0153, 0.9043], ["O", 0.1586, 0.5254, 0.7859], ["O", 0.8433, 0.848, 0.6892], ["O", 0.843, 0.3452, 0.9134], ["Y", 0.1676, 0.1636, 0.933], ["O", 0.5037, 0.2036, 0.9047], ["O", 0.3524, 0.1666, 0.9579], ["O", 0.8802, 0.5068, 0.8041], ["O", 0.8418, 0.9973, 0.7422], ["O", 0.7442, 0.3535, 0.8549], ["Sc", 0.6799, 0.6842, 0.9399], ["Sc", 0.9964, 0.3356, 0.9369], ["Y", 0.816, 0.9673, 0.8386], ["O", 0.1732, 0.5169, 0.917], ["O", 0.4831, 0.9797, 0.6325], ["O", 0.3344, 0.653, 0.9623], ["Sc", 0.974, 0.4817, 0.7072], ["Sc", 0.1832, 0.6749, 0.9436], ["O", 0.8876, 0.2681, 0.7808], ["Y", 0.8041, 0.5651, 0.8408], ["O", 0.6767, 0.8459, 0.9611]]}, "definitions": "The barrier for holes is the channel's valence edge less the insulator's, and that for electrons is the insulator's conduction edge less the channel's. By our own rule, the glass's valence edge passes over one filled level for every 20 anions, which in oxides usually puts it 0.2 to 0.7 eV under the highest, and with nitrogen can put it further. Its conduction edge passes over up to as many empty levels that are spread over fewer than ten atoms.", "run_times": ["r²SCAN and HSE06 on the channel's crystal (4 atoms): 11 s on 16 vCPUs (Intel Xeon).", "melt, quench and vibrations of the glass with PET-MAD, 6 runs (100 atoms): 1,062 to 2,041 s each on 4 vCPUs (AMD EPYC, Intel Xeon).", "r²SCAN relaxation of the glass in the DFT code, 6 runs (100 atoms): 71 to 405 s each on 16 vCPUs (AMD EPYC, Intel Xeon).", "levels of the glass in the DFT code, once with HSE06 and twice with dielectric-dependent PBE0, 6 runs (100 atoms): 217 to 459 s each on 16 vCPUs (AMD EPYC, Intel Xeon).", "melt and quench of the insulator on the channel with PET-MAD, 10 runs (287 atoms): 608 to 1,584 s each on 16 vCPUs (AMD EPYC, Intel Xeon).", "r²SCAN relaxation of the stack in the DFT code, 10 runs (377 atoms): 322 to 886 s each on 16 vCPUs (AMD EPYC, Intel Xeon)."]}